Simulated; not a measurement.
{"formula": "Sr2MgGa4Al3", "space_group": "P-4m2", "property": "Bader charges", "method": {"name": "r²SCAN, with Bader's analysis of the density", "program": "our DFT code", "known_error": "In our tests on over 100 crystals, our DFT code's and VASP's mean charges of an element differed by 0.01 e in the median, and by about 0.3 e at most, in perchlorates, where our DFT code's match a calculation with all the electrons."}, "notes": ["Sites are numbered by element in the order of the structure's list, and are given only where an element's atoms differ by 0.05 e or more.", "A Bader charge is not an oxidation state: in a salt it's usually smaller, and in an alloy it also counts how the atoms share the space.", "Our own script averages the atoms' charges, and gives any maximum of the density on a bond between two like atoms of a non-metal or metalloid to those atoms.", "Electrons between the atoms, as in an electride, count as an atom's unless the density has a maximum there."], "values": {"mean_charges_e": {"Sr": 1.35, "Mg": 1.47, "Ga": -1.64, "Al": 0.8}, "charges_of_unlike_sites_e": {"Ga1": -1.17, "Ga2": -1.15, "Ga3": -2.12, "Al1": 0.61, "Al2": 0.89}, "mean_basin_volumes_Å3": {"Sr": 19.7, "Mg": 7.3, "Ga": 31.0, "Al": 15.8}}, "structure": {"cell": {"a": 4.431, "c": 11.108}, "sites": [["Sr", "2g", 0, 0.5, 0.259], ["Mg", "1a", 0, 0, 0], ["Ga", "1c", 0.5, 0.5, 0.5], ["Ga", "1d", 0, 0, 0.5], ["Ga", "2g", 0, 0.5, 0.8595], ["Al", "1b", 0.5, 0.5, 0], ["Al", "2g", 0, 0.5, 0.6301]], "relaxed_in": "r²SCAN", "starting_structure": "a calculated one from the Alexandria database"}, "ground_state": {"method": "r²SCAN", "program": "our DFT code", "energy_above_hull_meV_per_atom": 23, "magnetic_order": "none"}, "run_times": {"this_property": ["Our DFT code, r²SCAN single point with Bader charges (10 atoms, 384 k-points): 33 s on 4 vCPUs (AMD EPYC)."]}}